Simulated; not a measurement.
{"formula": "K3La2AcSe6", "space_group": "C2/m", "property": "Bader charges", "method": {"name": "r²SCAN+rVV10, with Bader's analysis of the density", "program": "our DFT code", "known_error": "In our tests on over 100 crystals, our DFT code's and VASP's mean charges of an element differed by 0.01 e in the median, and by about 0.3 e at most, in perchlorates, where our DFT code's match a calculation with all the electrons."}, "notes": ["A Bader charge is not an oxidation state: in a salt it's usually smaller, and in an alloy it also counts how the atoms share the space.", "Our own script averages the atoms' charges, and gives any maximum of the density on a bond between two like atoms of a non-metal or metalloid to those atoms.", "The values leave out spin–orbit coupling.", "The remaining notes are on the crystal's structure and ground state.", "The gap in r²SCAN+rVV10 is typically 20 to 30% too narrow, by our tests.", "With spin–orbit coupling a gap in r²SCAN+rVV10 is usually too narrow, so it needn't be nearer the real one than the gap without."], "structure": {"cell": {"a": 7.728, "b": 13.386, "c": 7.975, "beta": 108.86}, "sites": [["K", "2a", 0, 0, 0], ["K", "4g", 0, 0.3341, 0], ["La", "4h", 0, 0.1668, 0.5], ["Ac", "2d", 0, 0.5, 0.5], ["Se", "4i", 0.232, 0, 0.718], ["Se", "8j", 0.243, 0.3297, 0.7179]], "relaxed_in": "r²SCAN+rVV10", "starting_structure": "a calculated one from the Alexandria database"}, "values": {"mean_charges_e": {"K": 0.8, "La": 1.86, "Ac": 2.0, "Se": -1.35}, "mean_basin_volumes_Å3": {"K": 22.0, "La": 22.5, "Ac": 25.9, "Se": 42.3}}, "ground_state": {"method": "r²SCAN+rVV10", "program": "our DFT code", "energy_above_hull_meV_per_atom": 2, "magnetic_order": "none"}, "run_times": {"this_property": ["Our DFT code, r²SCAN+rVV10 single point with Bader charges (12 atoms, 96 k-points): 25 s on 16 vCPUs (Intel Xeon)."]}}